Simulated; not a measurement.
{"formula": "BaSr2Te3", "space_group": "P-3m1", "property": "infrared spectrum", "method": {"name": "r²SCAN+rVV10, from the harmonic vibrations at Γ and the Born charges, with the response to a field in r²SCAN", "program": "dft", "known_error": "In our tests of r²SCAN on 200 measured infrared and Raman lines of 41 crystals, half of the frequencies were within 1.6% and nine in ten within 7%, soft ones worst, but no intensity was compared with a measurement."}, "notes": ["By symmetry, the optical modes are 2A1g + 2Eg, seen in Raman spectra alone; and 3A2u + 3Eu, seen in infrared spectra alone.", "Only a few kinds of bond are examined in naming a mode's motion, so it may also stretch others.", "The lines are at their harmonic, transverse frequencies. Stability away from Γ wasn't calculated. Intensities are areas, averaged over directions and for a mole of the formula as it's written. A relative one has the largest as 100, and is null where symmetry forbids the line. Brackets give the direction of the field that is absorbed. Only the main shares of the kinetic energy are given.", "The values leave out spin–orbit coupling.", "The remaining notes are on the crystal's structure and ground state.", "The gap in r²SCAN+rVV10 is typically 20 to 30% too narrow, by our tests.", "With spin–orbit coupling a gap in r²SCAN+rVV10 is usually too narrow, so it needn't be nearer the real one than the gap without."], "values": {"infrared_active_lines": 6, "strongest_line_cm-1": 116, "its_intensity_km_per_mol": 550, "total_intensity_km_per_mol": 913, "highest_polar_longitudinal_frequency_cm-1": 160, "lines": [{"frequency_cm-1": 61, "symmetry": "Eu (⊥ c)", "relative_intensity": 0, "raman_active": false, "kinetic_energy": "Te 44%, Ba 41%"}, {"frequency_cm-1": 65, "symmetry": "Eg", "relative_intensity": null, "raman_active": true, "kinetic_energy": "Te 63%, Sr 37%"}, {"frequency_cm-1": 84, "symmetry": "A2u (∥ c)", "relative_intensity": 1, "raman_active": false, "kinetic_energy": "Te 67%, Ba 27%"}, {"frequency_cm-1": 88, "symmetry": "A1g", "relative_intensity": null, "raman_active": true, "kinetic_energy": "Te 78%, Sr 22%"}, {"frequency_cm-1": 96, "symmetry": "Eu (⊥ c)", "relative_intensity": 10, "raman_active": false, "kinetic_energy": "Te 60%, Ba 37%", "motion": "stretches Ba–Te"}, {"frequency_cm-1": 108, "symmetry": "Eg", "relative_intensity": null, "raman_active": true, "kinetic_energy": "Sr 63%, Te 37%", "motion": "stretches Sr–Te"}, {"frequency_cm-1": 112, "symmetry": "A2u (∥ c)", "relative_intensity": 51, "raman_active": false, "kinetic_energy": "Te 49%, Sr 28%, Ba 23%", "motion": "stretches Ba–Te and Sr–Te"}, {"frequency_cm-1": 116, "symmetry": "Eu (⊥ c)", "relative_intensity": 100, "raman_active": false, "kinetic_energy": "Sr 57%, Te 40%", "motion": "stretches Sr–Te"}, {"frequency_cm-1": 142, "symmetry": "A2u (∥ c)", "relative_intensity": 3, "raman_active": false, "kinetic_energy": "Sr 40%, Ba 30%, Te 30%"}, {"frequency_cm-1": 153, "symmetry": "A1g", "relative_intensity": null, "raman_active": true, "kinetic_energy": "Sr 78%, Te 22%", "motion": "stretches Sr–Te"}]}, "structure": {"cell": {"a": 4.794, "c": 11.76}, "sites": [["Ba", "1a", 0, 0, 0], ["Sr", "2d", "1/3", "2/3", 0.3389], ["Te", "1b", 0, 0, 0.5], ["Te", "2d", "1/3", "2/3", 0.8218]], "relaxed_in": "r²SCAN+rVV10", "starting_structure": "a calculated one from the Open Quantum Materials Database"}, "ground_state": {"method": "r²SCAN+rVV10", "program": "dft", "energy_above_hull_meV_per_atom": 6, "magnetic_order": "none"}, "notes_on_the_results": {"notes": ["The Born charges, as means over directions and each element's atoms, are 2.52 for Ba, 2.37 for Sr and −2.42 for Te."]}, "run_times": {"this_property": ["r²SCAN+rVV10 finite-difference Γ-point phonons with their ground state (6 atoms, 72 k-points): 22 s on 16 vCPUs (AMD EPYC).", "r²SCAN DFPT permittivity and Born charges with their ground state (6 atoms, 72 k-points, further k-points of its own for the field's response): 19 s on 4 vCPUs (AMD EPYC).", "Together these used 7.1 vCPU-minutes."]}}